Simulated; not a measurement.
{"formula": "ZnMnP2O7", "space_group": "P-1", "property": "relaxed structure and formation energy", "method": {"name": "r²SCAN+U (U = 1.7 eV on Mn)", "program": "dft", "known_error": "On oxides and halides with a U in our tests, it missed measured formation enthalpies by 0.03 eV per atom and volumes by 1% on average. Its competing phases and elements may have used any of our builds. Put on one zero, their energies agreed within 0.13 meV per atom in nine of ten, but about one magnetic run in fifty ended in another state."}, "notes": ["A learned potential took the relaxation's first steps, and DFT finished it. No distortion of lower symmetry was looked for, except any that an order of spins or orbitals brings, so the crystal may be unstable against one.", "The hull is built from a list of measured and predicted phases of these elements, in the same method. Most of those were relaxed by a learned potential and then loosely by DFT, which in a few left the potential's cell as it was.", "The energies of the metals with a U, and of O₂, F₂ and Cl₂, each have a shift that is fitted to measured formation enthalpies.", "A label such as P1 counts that element's sites, in the structure's order.", "The formation energy is relative to hcp Zn, Mn's fitted energy, black P (measured enthalpies usually start from red P or else from white P, which lies higher) and O₂'s fitted energy.", "Its gap is called direct or indirect in the zone of the magnetic cell, which is twice as large as the crystal's primitive cell and folds its bands.", "In our tests on oxides of divalent Mn or Ni, the gap in r²SCAN with a U was mostly too narrow, by up to 1.8 eV.", "r²SCAN+U can choose the wrong magnetic order, or give one to a crystal that really has none."], "structure": {"cell": {"a": 6.242, "b": 6.696, "c": 7.006, "alpha": 77.03, "beta": 63.78, "gamma": 79.82}, "sites": [["Zn", "2i", 0.1932, 0.1684, 0.3812], ["Mn", "2i", 0.3991, 0.3068, 0.7152], ["P", "2i", 0.1424, 0.6323, 0.1952], ["P", "2i", 0.2645, 0.823, 0.7425], ["O", "2i", 0.0897, 0.7547, 0.9886], ["O", "2i", 0.095, 0.931, 0.6392], ["O", "2i", 0.1103, 0.3431, 0.6235], ["O", "2i", 0.2217, 0.4118, 0.1556], ["O", "2i", 0.3176, 0.7469, 0.2109], ["O", "2i", 0.4012, 0.6335, 0.6451], ["O", "2i", 0.4414, 0.9636, 0.7292]], "relaxed_in": "r²SCAN+U (U = 1.7 eV on Mn)", "before_relaxation": {"source": "a calculated one from the Materials Project", "space_group": "P-1", "cell": {"a": 6.395, "b": 6.764, "c": 7.052, "alpha": 76.87, "beta": 64.88, "gamma": 79.74}, "sites": [["Zn", "2i", 0.1859, 0.1722, 0.3881], ["Mn", "2i", 0.4011, 0.3106, 0.7163], ["P", "2i", 0.1435, 0.6282, 0.1901], ["P", "2i", 0.2745, 0.8261, 0.7372], ["O", "2i", 0.1026, 0.7509, 0.9781], ["O", "2i", 0.105, 0.9318, 0.6326], ["O", "2i", 0.1058, 0.3453, 0.6375], ["O", "2i", 0.2184, 0.4059, 0.154], ["O", "2i", 0.3131, 0.7371, 0.2158], ["O", "2i", 0.4132, 0.6388, 0.6397], ["O", "2i", 0.4406, 0.969, 0.732]]}}, "values": {"formation_energy_eV_per_atom": -2.341, "energy_above_hull_meV_per_atom": 30, "band_gap_eV": 3.57, "gap_is_direct": true, "least_direct_gap_eV": 3.57, "density_g_per_cm3": 3.83, "volume_Å3_per_atom": 11.59, "magnetic_order": "antiferromagnetic", "kind_of_order_is_decided_in_this_method": true, "net_moment_μB_per_formula_unit": 0.0, "dimensions_of_bonding": 3, "is_polar": false, "nearest_neighbours_Å": {"P–O": 1.5, "Zn–O": 1.97, "Mn–O": 2.01}, "neighbours": {"Zn": "5 O at 1.97 to 2.15 Å [ZnO₅ trigonal bipyramid]", "Mn": "6 O (5 at 2.01 to 2.25 and 1 at 2.87 Å) [1 more O at 2.99 Å]", "P1 and P2": "4 O at 1.50 to 1.63 Å", "O1": "2 P at 1.59 and 1.63 Å (132° apart) and 1 Mn at 2.87 Å", "O2": "1 P at 1.53 Å and 2 Zn at 2.06 and 2.10 Å", "O3 and O7": "1 P at 1.53 to 1.54 Å, 1 Zn at 2.10 to 2.15 Å and 1 Mn at 2.13 to 2.25 Å", "O4": "1 P at 1.52 Å and 1 Zn at 1.97 Å (P–O–Zn 125°)", "O5": "1 P at 1.50 Å and 1 Mn at 2.01 Å (P–O–Mn 140°)", "O6": "1 P at 1.51 Å and 2 Mn at 2.13 and 2.24 Å"}, "shortest_distances_of_other_pairs_Å": {"Mn–P": 3.12, "Zn–Zn": 3.22, "Mn–Mn": 3.42, "Zn–Mn": 3.47}, "lowest_mixture_of_other_formulas": [{"formula": "Mn2P2O7", "space_group": "C2/m", "share_of_atoms": 0.5, "formation_energy_eV_per_atom": -2.459}, {"formula": "Zn2P2O7", "space_group": "Pbcm", "share_of_atoms": 0.5, "formation_energy_eV_per_atom": -2.282, "structure_is_from": "the Materials Project"}], "energy_above_that_mixture_meV_per_atom": 29}, "notes_on_the_results": {"notes": ["Through its 5 O, Zn shares an edge with 1 Zn, and corners with 2 Mn and 5 P. Through its 6 O, Mn shares edges with 1 Mn and 1 P, and corners with 2 Zn and 5 P. Through its 4 O, P1 shares an edge with 1 Mn, and corners with 2 Zn, 1 Mn and 1 P (P–O–P 132°). Through its 4 O, P2 shares corners with 3 Zn, 4 Mn and 1 P (P–O–P 132°).", "The crystal lies 30 meV per atom above another structure of this formula, one from the Materials Project in space group P2_1/c. That structure has a formation energy of −2.371 eV per atom and 11.4 Å³ per atom, and is listed with 44 atoms in its primitive cell. On its own mesh of k-points, that structure's gap is 3.8 eV in r²SCAN+U (a full calculation may find another magnetic order, and a gap that differs by about 1 eV).", "The Zn₂P₂O₇ in the mixture lies 3 meV per atom below a measured form, which is in space group C2/c (COD 2310787).", "Occupations of the d shells' natural orbitals, out of 1 for each spin, with U = 1.7 eV on Mn: Mn, majority 1.00 × 3, 0.99, 0.98 and minority 0.10, 0.06, 0.03 × 2, 0.01."]}, "run_times": {"relaxation_and_ground_state": ["The learned potential PET-OMat, first guess at the structure, which DFT may not use (22 atoms): 15 s on 4 vCPUs (AMD EPYC).", "r²SCAN+U single point, 24 runs (spin-polarised): from 8 s (22 atoms, 48 k-points, light settings) to 37 s (44 atoms, 90 k-points) on 16 vCPUs (AMD EPYC), summing to 6.2 min.", "r²SCAN+U relaxation (22 atoms, 48 k-points, spin-polarised, 8 steps): 24 s on 16 vCPUs (AMD EPYC).", "r²SCAN+U single point with band energies, 2 runs (44 atoms, 90 k-points, spin-polarised): 54 s (bands at 22 k-points) and 82 s (bands at 85 k-points) on 16 vCPUs (AMD EPYC).", "Together these used 2.4 vCPU-hours."]}}